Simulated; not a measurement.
{"formula": "LaIrO4", "space_group": "P2_1/c", "property": "magnetic moments under pressure", "method": {"name": "r²SCAN, from cells of slightly less and more volume with the shape and atoms relaxed, at 0 K", "program": "dft", "known_error": "In our tests of r²SCAN on three strongly magnetic metals, the net moment's fall with pressure was within 12% of the measured one in two of them, but three times too small in YFe₂, and in 29 crystals whose d ln m/d ln V was 1 or more, another meta-GGA found no magnetic order in half, and typically differed by a factor of two in the rest."}, "notes": ["The values leave out spin–orbit coupling.", "The remaining notes are on the crystal's structure and ground state.", "Without a U, r²SCAN can turn an insulating oxide or halide with moments into a metal.", "The magnetic orders were compared without spin–orbit coupling, which is strong on Ir, and can change which is lowest.", "r²SCAN can give a metal moments that are too large, or that the real one lacks, and can choose the wrong order."], "caution": "Some of these results are doubtful; see the notes after them.", "values": {"log_moment_slope_with_log_volume": 0.2, "hydrostatic_bulk_modulus_GPa": 141}, "structure": {"cell": {"a": 7.6, "b": 5.599, "c": 7.652, "beta": 101.92}, "sites": [["La", "4e", 0.1662, 0.226, 0.4069], ["Ir", "4e", 0.335, 0.7299, 0.2046], ["O", "4e", 0.117, 0.5264, 0.1749], ["O", "4e", 0.1762, 0.5054, 0.6347], ["O", "4e", 0.3331, 0.6555, 0.9524], ["O", "4e", 0.4511, 0.0751, 0.7875]], "relaxed_in": "r²SCAN", "starting_structure": "a calculated one from the Alexandria database"}, "ground_state": {"method": "r²SCAN", "program": "dft", "energy_above_hull_meV_per_atom": 37, "magnetic_order": "antiferromagnetic", "kind_of_order_is_decided_in_this_method": false}, "notes_on_the_results": {"notes": ["With 2% less and more volume (steps of 0.02 in ln V), and the shape and atoms relaxed, in the same magnetic order, the pressure changes by +2.92 and −2.72 GPa, which is a bulk modulus of 141 GPa. Each 1% of volume changes a by 0.63%, b by 0.13% and c by 0.21%, and the angles too.", "The integral of the spin density's size, which is 0.33 μB per atom, changes by −0.42% when squeezed and by +0.36% when stretched, so d ln m/d ln V is 0.20.", "Its elastic constants didn't settle whether the structure is mechanically stable, and these results are for it with its symmetry kept.", "The remaining notes are on the crystal's structure and ground state.", "The magnetic order is undecided, since the lowest states are too close to rank with confidence.", "Spin–orbit coupling takes the ground state's density of states at the Fermi level from 0.25 to 0.34 per eV per atom.", "By the formula's charges, its Ir has four 5d electrons, and in an octahedron spin–orbit coupling usually leaves such an ion with no moment (J = 0). So the real crystal may well have no moments on Ir, and no order of them. In our tests K₂OsBr₆ and Ba₂YIrO₆ kept their moments even with the coupling, though both are really non-magnetic (Warzanowski et al., doi:10.1103/PhysRevB.108.125120, 2023; and Hammerath et al., arXiv:1707.06027, 2017)."]}, "run_times": {"this_property": ["r²SCAN relaxation in a fixed cell, 9 runs (48 atoms, 168 k-points, spin-polarised): from 1.9 min (3 steps) to 5.3 min (5 steps) on 16 vCPUs (AMD EPYC), summing to 28 min."]}}